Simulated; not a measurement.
{"fragment": "Si2H6", "formula": "Si2H6", "covered_by": "Br*, 10 in the cell, or 7.4 a nm²", "face": "Mo₃Si(110)", "about": "Part of a network of reactions for the thermal atomic layer deposition of Mo3Si on itself. The slab was cut from the crystal at rev-vdW-DF2's lattice (a = 4.891 Å), and is 6.7 Å thick, with its lowest 44% of atoms held and Si outermost. In rev-vdW-DF2 it had the lowest surface energy of 15 endings of 5 low-index faces that aren't polar, each in its smallest cell, at chemical potentials midway between those of the film's equilibria with its two neighbouring solids. In rev-vdW-DF2's tests of this slab with Cl, CO and an adatom, a finer k-mesh than the energies' moved an energy of adsorption by up to 0.008 eV (0.5%), a wider cell (where the site was the same) by 0.005 eV (0.3%), and more held layers by 0.05 eV (3.1%), where the percentages are of those energies' mean size.", "method": "Plane-wave PAW DFT in our DFT code. rev-vdW-DF2 made the structures and vibrations, from starts that learned potentials proposed, and r²SCAN+rVV10, optB88-vdW and RPBE are single points on those structures. optB88-vdW is close kin to rev-vdW-DF2, so their agreement shows little. RPBE has no dispersion, so it binds large fragments too weakly, to the slab and to each other. A star marks what is adsorbed. Energies are electronic, with no zero-point energy unless they say so. PET-MAD ran with D3 dispersion. The slab is Mo48Si24, with its lowest 32 atoms held, in a cell of 1.35 nm² by 27.5 Å, with a dipole correction. Its k-mesh is 2×2 shifted for structures and 3×3 shifted for energies, which are extrapolated from a Gaussian smearing of 0.2 eV. Each energy had a search for lower electronic states. rev-vdW-DF2's also tested for a magnet, and the other methods have spin only where it found one. In a bond or a structure the slab's atoms are marked (s) and the layer's (l), and z is from the slab's highest atom under the layer alone. Atoms count as bonded within 1.22 times the sum of their covalent radii plus 0.1 Å, and hollows of different stacking aren't told apart. Wavenumbers are with the slab held still, so by the reduced mass the stretch of a bond to one of its atoms is too low, by up to about half where that atom is much the lighter. The layer is held still too, so the stretch of a heavy atom's bond to one of its light atoms can be several times too low. The layer's copies are spectators, and whatever the equation names is added to them. Every structure has that same count, which stay whole on the slab but are arranged anew, and its energy is taken against the layer alone, as its own search arranged it, which needn't be the lowest way. What is added can squeeze the spectators into the rest of a small cell, which can cost more than on a wide face at this coverage. Only a metal atom that is added, bare or in a complex, may bond to spectators, and not if one of its ligands is their like. Any other bond to one counts as another species, and so as another step. Whether such a layer would form, or last at a process's temperature, isn't tested here.", "the_layer_alone_in_rev-vdW-DF2": {"copies_by_their_bonds": {"Br to 1 Mo and 1 Si": 6, "Br to 1 Mo": 2, "Br to 1 Si": 2}}, "known_errors": ["Against 9 binding energies of H, O and small molecules on Ru, Rh and Ir, derived from measurements, the mean absolute error was 0.33 eV (29% of the mean size) in rev-vdW-DF2, 0.49 (43%) in r²SCAN+rVV10, 0.33 (29%) in optB88-vdW and 0.29 (25%) in RPBE. In rev-vdW-DF2, all of them were too strong. RPBE's error is mostly that of NH₃ and two alkanes, which it binds too weakly or not at all. In rev-vdW-DF2, 7 differences between them of over 0.2 eV (0.61 on average) were 25% off, and 100% had the right sign. So rev-vdW-DF2 missed our pass mark (0.2 eV and 25%, with differences under 50% off and 85% right in sign). Trends between faces are barely tested. No measured case had a halogen, a precursor or a large ligand, or was on Mo or a compound.", "That check is of clean faces. Among spectators only two values were checked, water's binding among O on Ru and CO's barrier to burning among O on Rh (with 0.44 of a layer, against the measured 0.5), and the mean absolute error was 0.18 eV (20% of the mean size) in rev-vdW-DF2, 0.33 (37%) in r²SCAN+rVV10, 0.18 (21%) in optB88-vdW and 0.27 (30%) in RPBE. These are too few for a pass.", "A lower arrangement may exist. A fragment that is no step's reactant has seldom had such a start.", "Of 161 random states and tops on covered faces, a search twice as long from another seed found one lower by over 0.1 eV for 29 (18%), by 1.12 eV at most, and only a higher one for 25. It found one for 1 of the 2 that had none.", "In 14 random cases with no spin in the narrower cells, VASP's r²SCAN+rVV10 gave the saddles' heights over their two ends within 0.008 eV of this program's on average (1.0% of their mean size), and 0.04 eV at worst."], "search": "The learned potential PET-MAD relaxed 56 starts, and then 48 changes to the lowest. The starts brought the free molecule down onto the layer or into a hole in it, or took its poses from the clean face, so a lower form may lie behind a barrier. Some were set aside, as it broke up (4 starts); it bonded to a spectator (1 start). Another learned potential relaxed the lowest again. DFT relaxed 5 of the proposed structures.", "reaction": "Si2H6(g) → Si2H6*", "its_energy_eV": {"covered": {"rev-vdW-DF2": -0.3, "r²SCAN+rVV10": -0.32, "optB88-vdW": -0.41, "RPBE": 0.18, "range": "0.59 eV, 195% of their mean size (0.11 eV without RPBE)", "signs": "differ, but only by RPBE's"}, "clean": {"rev-vdW-DF2": -1.72, "r²SCAN+rVV10": -1.86, "optB88-vdW": -1.53, "RPBE": -0.82}}, "rise_from_the_clean_face_eV": {"rev-vdW-DF2": 1.41, "r²SCAN+rVV10": 1.55, "optB88-vdW": 1.12, "RPBE": 1.0, "range": "0.55 eV, 43% of their mean size (0.43 eV without RPBE)", "signs": "agree"}, "entrance": {"about": "A rough estimate of what it costs to get through the layer. PET-MAD pressed the molecule through the layer onto the slab and lifted it off in several ways, and DFT relaxed only the highest point of the lowest one or two, with the height of its centre held and springs that keep its bonds from stretching far, which can raise it. A point whose layer then moved by over 0.8 Å is passed over, so the easiest way in may be lower. It lay 2.5 Å from the slab. That is no saddle, it includes any rearranging of the layer, and the factor has no entropy. In rev-vdW-DF2 it takes 0.7 eV/Å to hold it there, so it's on a steep slope, and the top lies elsewhere.", "above_the_free_molecule_eV": {"r²SCAN+rVV10": 0.62, "RPBE": 2.06, "signs": "agree"}, "°C": [200, 300, 400], "log10_Boltzmann_factor": {"rev-vdW-DF2": [-6.9, -5.7, -4.9], "r²SCAN+rVV10": [-6.6, -5.4, -4.6], "optB88-vdW": [-6.9, -5.7, -4.9], "RPBE": [-21.9, -18.1, -15.4], "range": [15.3, 12.7, 10.8], "range_without_RPBE": [0.3, 0.3, 0.3]}}, "in_rev-vdW-DF2": {"bonded": "it lies clear of the slab", "bonded_on_the_clean_face": "Si to 2 Mo and 2 Si; H to 1 Mo; Si to 1 Mo and 1 Si; H to 1 Si", "bonds_to_the_slab_Å": "none, and the nearest contact is 3.88 Å", "own_bonds_Å": {"Si1–H2": 1.5, "Si1–H3": 1.49, "Si1–H4": 1.49, "Si1–Si5": 2.35, "Si5–H6": 1.5, "Si5–H7": 1.49, "Si5–H8": 1.49}, "bader_charge_e": 0.0, "bader_charges_e": {"Si1": 1.95, "H2": -0.65, "H3": -0.64, "H4": -0.65, "Si5": 1.93, "H6": -0.65, "H7": -0.64, "H8": -0.65}, "work_function_eV": {"the_layer_alone": 5.41, "with_it": 5.4}, "wavenumbers_cm-1": "33 38 50 55 79 106 165 365 375 417 608 610 810 886 906 909 923 925 2139 2146 2150 2150 2159 2162", "to_the_nearest_spectators_Å": ["H8–Br(l) 3.07", "H3–Br(l) 3.30", "Si1–Br(l) 3.82"], "structure_Å": "Si1 0.00 0.00 5.16; H2 0.25 1.47 5.05; H3 -1.06 -0.38 4.19; H4 -0.49 -0.29 6.54; Si5 1.99 -1.18 4.78; H6 3.00 -0.82 5.82; H7 1.76 -2.66 4.84; H8 2.57 -0.85 3.44; Br(l) 5.06 -1.37 1.73; Br(l) -3.17 -0.17 1.66; Br(l) 0.94 1.33 1.71"}, "notes": ["Si2H6* is bound differently on the clean face (Si to 2 Mo and 2 Si; H to 1 Mo; Si to 1 Mo and 1 Si; H to 1 Si), so the two faces' values are of unlike states."], "run_times": ["a search for a fragment's layers with the learned potential PET-MAD (92 atoms): 2,892 s on 16 vCPUs (AMD EPYC).", "anneals by molecular dynamics, and relaxations with a learned potential, and not DFT (82 atoms): 86 s on one shared H100.", "relaxations with a learned potential, and not DFT, 2 runs (82 to 90 atoms): 1 to 2 s each on one shared H100.", "rev-vdW-DF2 relaxation of a slab in our DFT code, 9 runs (82 to 90 atoms): 75 to 221 s each on 16 vCPUs (AMD EPYC, Intel Xeon).", "rev-vdW-DF2 single point on a slab in our DFT code, with a search for lower electronic states, 7 runs (82 to 90 atoms): 21 to 579 s each on 16 vCPUs (AMD EPYC, Intel Xeon).", "a search for a fragment's poses with the learned potential PET-MAD (80 atoms): 496 s on 16 vCPUs (AMD EPYC).", "a search for a fragment's poses among spectators with the learned potential PET-MAD (90 atoms): 1,125 s on 16 vCPUs (Intel Xeon).", "r²SCAN+rVV10 single point on a slab in our DFT code, with a search for lower electronic states, 4 runs (82 to 90 atoms): 125 to 277 s each on 16 vCPUs (AMD EPYC, Intel Xeon).", "optB88-vdW single point on a slab in our DFT code, with a search for lower electronic states, 4 runs (82 to 90 atoms): 44 to 193 s each on 16 vCPUs (AMD EPYC, Intel Xeon).", "RPBE single point on a slab in our DFT code, with a search for lower electronic states, 4 runs (82 to 90 atoms): 39 to 91 s each on 16 vCPUs (AMD EPYC, Intel Xeon).", "rev-vdW-DF2 force constants of an adsorbate by finite differences in our DFT code, 2 runs (90 atoms): 536 to 950 s each on 16 vCPUs (Intel Xeon).", "rev-vdW-DF2 relaxation with a molecule's height held in our DFT code, with the learned potential PET-MAD choosing the steps, 2 runs (90 atoms): 92 to 681 s each on 16 vCPUs (AMD EPYC, Intel Xeon)."]}